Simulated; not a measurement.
{"formula": "Ba7Ti2Nb4O21", "space_group": "R-3m", "property": "band gap", "method": {"name": "HSE06, without phonons or spin–orbit coupling, but for the values that name the coupling", "program": "dft"}, "notes": ["Coordinates of k are in the reciprocal axes of the conventional cell."], "values": {"band_gap_eV": 4.03, "gap_type": "direct", "valence_top_at": "zone-boundary point k = (0, 0, 1.5)", "conduction_bottom_at": "zone-boundary point k = (0, 0, 1.5)", "least_direct_gap_eV": 4.03, "band_gap_with_spin_orbit_eV": 4.01}, "structure": {"cell": {"a": 5.775, "c": 49.599}, "sites": [["Ba", "3a", 0, 0, 0], ["Ba", "6c", 0, 0, 0.1497], ["Ba", "6c", 0, 0, 0.236], ["Ba", "6c", 0, 0, 0.3817], ["Ti", "6c", 0, 0, 0.0749], ["Nb", "6c", 0, 0, 0.3079], ["Nb", "6c", 0, 0, 0.4559], ["O", "9e", 0.5, 0, 0], ["O", "18h", 0.1626, 0.8374, 0.0927], ["O", "18h", 0.1636, 0.8364, 0.4729], ["O", "18h", 0.1642, 0.8358, 0.7128]], "relaxed_in": "r²SCAN", "starting_structure": "a calculated one from the Materials Project"}, "ground_state": {"method": "r²SCAN", "program": "dft", "energy_above_hull_meV_per_atom": 1, "band_gap_eV": 3.12, "magnetic_order": "none"}, "notes_on_the_results": {"notes": ["The conduction bands are as low at Γ, to within 0.01 eV.", "The gap with spin–orbit coupling is HSE06's, less the 0.02 eV that the coupling takes from the gap in r²SCAN on this structure."], "on_the_method": {"known_error": "In our tests on 35 oxides of early transition metals to which it gave over 4 eV, HSE06's gap was always wider than the measured one, mostly an edge of absorption, by 1.0 eV on average."}}, "run_times": {"this_property": ["HSE06 single point with band energies (34 atoms, 16 k-points, bands at 2 k-points): 34 s on 16 vCPUs (Intel Xeon).", "r²SCAN+SOC single point with band energies (34 atoms, 25 k-points, with a search for the band edges over many further k-points): 23 s on 16 vCPUs (AMD EPYC).", "Together these used 15 vCPU-minutes.", "Of these, the runs added for a study of the band edges with spin–orbit coupling (methods run: r²SCAN+SOC) used 6.1 vCPU-minutes.", "A calculation may also rest on runs that weren't added for it."]}}